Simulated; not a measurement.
{"formula": "BaZrN2", "space_group": "P4/nmm", "property": "self-trapping of a carrier as a small polaron", "of": {"carrier": "hole"}, "method": {"name": "r²SCAN supercell at one k-point, searched from several distortions in PBEsol, with the carrier's self-interaction avoided by taking its energy from an orbital of the distorted, neutral cell and its forces from a run with a twentieth of it", "program": "VASP 6.6.1, with our DFT code for the permittivities", "known_error": "In 34 cases in oxides and halides, of which only three were free holes, it agreed with measurement on whether a carrier traps itself."}, "notes": ["A starting distortion around a single atom was calculated for N, and for no other element.", "The remaining notes are on the crystal's structure and ground state.", "The gap in r²SCAN is typically 20 to 30% too narrow, by our tests."], "caution": "The crystal's structure or ground state is in some doubt; see the notes after the results.", "values": {"trapping_energy_eV": 0.0}, "structure": {"origin_choice": 2, "cell": {"a": 4.17, "c": 8.404}, "sites": [["Ba", "2c", 0.25, 0.25, 0.3481], ["Zr", "2c", 0.25, 0.25, 0.9124], ["N", "2a", 0.75, 0.25, 0], ["N", "2c", 0.25, 0.25, 0.6755]], "relaxed_in": "r²SCAN", "starting_structure": "a calculated one from the Materials Project"}, "ground_state": {"method": "r²SCAN", "program": "our DFT code", "energy_above_hull_meV_per_atom": 0, "magnetic_order": "none"}, "notes_on_the_results": {"notes": ["The supercell has 64 atoms, and its images lie 11.8 Å apart. In that cell, at one mean-value k-point, away from Γ, VASP relaxed two starting distortions with PBEsol, in which none bound the hole, and then the likeliest of them with r²SCAN. In r²SCAN, at that k-point, the undistorted cell's highest filled orbital is 81% on N, 11% on Zr and 8% on Ba, counting only what lies within spheres about the atoms.", "No self-trapped hole was found. From the likeliest starting structure it spread too far to count as localised in both functionals, even when the forces that it exerts on the atoms were artificially increased. So the trapping energy is given as 0. A large polaron, wider than the cell, isn't ruled out.", "The remaining notes are on the crystal's structure and ground state.", "Learned potentials relaxed some other structures of this formula and put them higher, and DFT didn't calculate them, so one may still be lower."]}, "run_times": {"this_property": ["Our DFT code, r²SCAN single point (8 atoms, 64 k-points): 3 s on 4 vCPUs (Intel Xeon 6975P-C).", "Our DFT code, r²SCAN DFPT Γ-point phonons, permittivity and Born charges with their ground state (8 atoms, 144 k-points, further k-points of its own for the field's response): 68 s on 4 vCPUs (Intel Xeon 6975P-C).", "pydefect, finite-size charge corrections, 2 runs: 2 s each on 4 vCPUs (Intel Xeon)."]}}